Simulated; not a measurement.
{"formula": "LaFeCoP2", "space_group": "I-4m2", "property": "plasma frequency and Fermi velocity", "method": {"name": "r²SCAN", "program": "The DFT code and BoltzTraP2 26.3.1", "known_error": "In our tests on 28 metals, its plasma frequencies missed the measured ones by 13% in the median and were mostly too high, most of all in the magnets Fe and FeSn, at 1.7 and 2.6 times the measured."}, "notes": ["BoltzTraP2 interpolated the bands from 244 irreducible k-points. The sums over the Fermi surface are at 300 K, without spin–orbit coupling. The plasma frequency is Drude's, unscreened. All electrons are taken to have one mean free path λ, which isn't calculated. Correlations that make electrons heavier are left out.", "The remaining notes are on the crystal's structure and ground state.", "r²SCAN puts the magnetic metals Cr, Fe and Co too low in energy beside many of their compounds, so one that has been made can seem unstable, most of all where that element is among its competing phases."], "structure": {"cell": {"a": 3.723, "c": 11.41}, "sites": [["La", "2a", 0, 0, 0], ["Fe", "2c", 0, 0.5, 0.25], ["Co", "2d", 0, 0.5, 0.75], ["P", "4e", 0, 0, 0.3503]], "relaxed_in": "r²SCAN", "starting_structure": "a calculated one from the Alexandria database"}, "values": {"plasma_frequency_eV": 3.79, "rms_fermi_velocity_1e5_m_per_s": 4.51, "resistivity_times_mean_free_path_1e-16_ohm_m2": 16.3, "lowest_plasma_frequency_eV": 3.69, "highest_plasma_frequency_eV": 4.0, "resistivity_times_mean_free_path_along_best_axis_1e-16_ohm_m2": 13.2, "resistivity_times_mean_free_path_along_worst_axis_1e-16_ohm_m2": 18.4}, "ground_state": {"method": "r²SCAN", "program": "dft", "energy_above_hull_meV_per_atom": 36, "magnetic_order": "none"}, "notes_on_the_results": {"notes": ["The plasma frequency is 3.69 eV in the ab plane and 4.00 along c, with a root mean square of 3.79. On their own k-mesh, these sums have 0.43 states per eV and atom at the Fermi level.", "The resistivity times λ is 18.4 × 10⁻¹⁶ Ω m² in the ab plane and 13.2 along c, with a harmonic mean of 16.3."]}, "run_times": {"this_property": ["r²SCAN single point with band energies, 3 runs (5 atoms, 576 k-points): from 11 s (bands at 100 k-points) to 24 s (bands at 320 k-points) on 4 vCPUs (AMD EPYC), summing to 57 s.", "BoltzTraP2, band interpolation and Boltzmann transport, 2 runs (5 atoms, 4 bands): 4 s (100 irreducible k-points) and 4 s (244 irreducible k-points) on 4 vCPUs (AMD EPYC).", "Together these used 4.3 vCPU-minutes."]}}